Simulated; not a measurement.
{"formula": "NiMn2Te3", "space_group": "P2_1/m", "property": "orbital make-up of the electronic states", "method": {"name": "r²SCAN+rVV10, with Löwdin's projections of the states", "program": "our DFT code", "known_error": "In our tests on 61 crystals, our DFT code and VASP agreed within 0.05 eV on a centre and 1 point on a share nine times in ten, but another choice of orbitals often changes a share by 10 to 60% of itself, and typically moves a centre by 0.1 eV, or by 0.3 for an early metal's d and 0.7 for a metal's p."}, "notes": ["Our DFT code projects the states on free atoms' orbitals, made orthogonal by Löwdin's method, and our own script averages over energy, so counts and shares are approximate.", "A shell's centre is the mean energy of the middle 80% of its filled states, over all its element's atoms, and its marks are the means around their 10% and 90% points. Its count includes its share of the bonds, so a formally empty shell has one too.", "Energies are from the Fermi level, and states are counted down to −12 eV, or −17 for Te 5s and Te 5p. A shell may have gaps between its marks, so its centre is a mean and needn't be a level. Weight in a distant band can pull a mark far out, and the centre too.", "Densities of states are of both spins, and are converged to about 5%, except beside narrow peaks and in dips. Those at the Fermi level are averaged over about 0.1 eV, so beside a steep edge they take in its tail.", "The rest of the states lies in shells that aren't named, such as most elements' outer s, or in no orbital, as between the atoms. Most metals' empty p shells aren't projected on, so their neighbours' counts and shares take in part of that weight.", "These states are calculated without spin–orbit coupling, which would split Te 5p.", "The remaining notes are on the crystal's structure and ground state.", "r²SCAN+rVV10 can give a metal moments that are too large, or that the real one lacks, and can choose the wrong order.", "r²SCAN's large moments on Mn made several metals' volumes over 5% too large in our tests."], "values": {"filled_shells": {"Ni 3d": {"electrons_per_atom": 8.9, "centre_eV": -2.11, "lower_mark_eV": -3.9, "upper_mark_eV": -0.7}, "Mn 3d": {"electrons_per_atom": 5.5, "centre_eV": -3.19, "lower_mark_eV": -4.4, "upper_mark_eV": -1.3}, "Te 5s": {"electrons_per_atom": 1.9, "centre_eV": -11.43, "lower_mark_eV": -12.2, "upper_mark_eV": -7.5}, "Te 5p": {"electrons_per_atom": 4.5, "centre_eV": -3.01, "lower_mark_eV": -5.2, "upper_mark_eV": -0.8}}, "states_at_the_fermi_level_per_eV_per_atom": 0.39, "mean_states_per_eV_per_atom_in_ranges_from_the_fermi_level": {"−1.5 to 0 eV": 0.83, "−0.3 to 0 eV": 0.47, "0 to 0.3 eV": 0.33, "0 to 1.5 eV": 0.31}, "shares_at_the_fermi_level_percent": {"Te 5p": 50, "Ni 3d": 28, "Mn 3d": 16, "Te 5s": 1, "the rest": 6}, "states_at_the_fermi_level_per_eV_per_atom_of_its_element": {"Ni 3d": 0.65, "Mn 3d": 0.18, "Te 5s": 0.006, "Te 5p": 0.38}}, "structure": {"cell": {"a": 7.513, "b": 3.961, "c": 10.2, "beta": 103.74}, "sites": [["Ni", "2e", 0.0483, 0.25, 0.4308], ["Mn", "2e", 0.1735, 0.25, 0.6983], ["Mn", "2e", 0.6217, 0.25, 0.0859], ["Te", "2e", 0.5473, 0.25, 0.8141], ["Te", "2e", 0.7426, 0.25, 0.4971], ["Te", "2e", 0.9852, 0.25, 0.1756]], "relaxed_in": "r²SCAN+rVV10", "starting_structure": "a calculated one from the Open Quantum Materials Database"}, "ground_state": {"method": "r²SCAN+rVV10", "program": "our DFT code", "energy_above_hull_meV_per_atom": 38, "magnetic_order": "antiferromagnetic"}, "notes_on_the_results": {"notes": ["Within 1.5 eV of the Fermi level the density of states, per eV and atom and averaged over about 0.1 eV, is highest (1.25) at −1.45 eV. Within 1.5 eV of the Fermi level it is lowest (0.057) at +1.15 eV."]}, "run_times": {"this_property": ["Our DFT code, r²SCAN+rVV10 single point with density of states (24 atoms, 135 k-points, 612-point k-mesh for the density of states, spin-polarised): 3.0 min on 16 vCPUs (AMD EPYC)."]}}